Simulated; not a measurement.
{"formula": "GeTaS3", "space_group": "Pnma", "property": "relaxed structure and formation energy", "method": {"name": "r²SCAN+rVV10", "program": "dft", "known_error": "On crystals of molecules or chains in our tests, it missed measured formation enthalpies by 0.07 eV per atom and volumes by 3% on average. Its competing phases and elements may have used any of our builds. Put on one zero, their energies agreed within 0.13 meV per atom in nine of ten, but about one magnetic run in fifty ended in another state."}, "notes": ["A learned potential took the relaxation's first steps, and DFT finished it. No distortion of lower symmetry was looked for, except any that an order of spins or orbitals brings, so the crystal may be unstable against one.", "The values with spin–orbit coupling rest on a further run, with no atom moved. All the others leave it out.", "The hull is built from a list of measured and predicted phases of these elements, in the same method. Most of those were relaxed by a learned potential and then loosely by DFT, which in a few left the potential's cell as it was.", "In our tests the cohesive energies of 22 transition metals missed by 0.4 eV per atom on average, and a compound carries its elements' errors in proportion.", "The states at the Fermi level are averaged over about 0.1 eV.", "A label such as S1 counts that element's sites, in the structure's order.", "Our list of phases has no other structure of this formula, so none was compared."], "structure": {"cell": {"a": 14.736, "b": 3.401, "c": 9.172}, "sites": [["Ge", "4c", 0.1926, 0.25, 0.133], ["Ta", "4c", 0.4419, 0.25, 0.8853], ["S", "4c", 0.1809, 0.25, 0.3958], ["S", "4c", 0.4184, 0.25, 0.6113], ["S", "4c", 0.4392, 0.25, 0.1524]], "relaxed_in": "r²SCAN+rVV10", "before_relaxation": {"source": "a calculated one from the Alexandria database", "space_group": "Pnma", "cell": {"a": 14.659, "b": 3.42, "c": 10.216}, "sites": [["Ge", "4c", 0.1936, 0.25, 0.1685], ["Ta", "4c", 0.4399, 0.25, 0.8978], ["S", "4c", 0.1843, 0.25, 0.4074], ["S", "4c", 0.4195, 0.25, 0.65], ["S", "4c", 0.4392, 0.25, 0.1375]]}}, "values": {"formation_energy_eV_per_atom": -0.754, "energy_above_hull_meV_per_atom": 96, "cohesive_energy_eV_per_atom": 5.08, "band_gap_eV": 0.0, "states_at_fermi_level_per_eV_per_atom": 0.31, "unenhanced_sommerfeld_coefficient_mJ_per_K2_per_mol_of_atoms": 0.73, "density_g_per_cm3": 5.05, "volume_Å3_per_atom": 22.98, "magnetic_order": "none", "formation_energy_with_spin_orbit_eV_per_atom": -0.75, "band_gap_with_spin_orbit_eV": 0.0, "states_at_fermi_level_with_spin_orbit_per_eV_per_atom": 0.32, "dimensions_of_bonding": 1, "is_polar": false, "nearest_neighbours_Å": {"Ge–S": 2.37, "Ta–S": 2.45}, "neighbours": {"Ge": "3 S (2 at 2.37 and 1 at 2.42 Å) [GeS₃ trigonal pyramid]", "Ta": "6 S at 2.45 to 2.54 Å and 2 Ta at 3.20 Å [TaS₆ octahedron, angles 86 to 99°]", "S1": "1 Ge at 2.42 Å and 2 Ta at 2.48 Å", "S2": "2 Ge at 2.37 Å and 1 Ta at 2.54 Å", "S3": "3 Ta (1 at 2.45 and 2 at 2.47 Å)"}, "shortest_distances_of_other_pairs_Å": {"Ge–Ge": 3.4, "Ge–Ta": 3.49}, "lowest_mixture_of_other_formulas": [{"formula": "GeTa3S6", "space_group": "P6_3/mcm", "share_of_atoms": 0.667, "formation_energy_eV_per_atom": -1.094, "structure_is_by_analogy": true}, {"formula": "GeS2", "space_group": "I-42d", "share_of_atoms": 0.3, "formation_energy_eV_per_atom": -0.399, "structure_is_from": "the Materials Project"}, {"formula": "Ge", "share_of_atoms": 0.033}], "energy_above_that_mixture_meV_per_atom": 96}, "notes_on_the_results": {"notes": ["Through its 3 S, Ge shares edges with 2 Ta, and corners with 2 Ge (Ge–S–Ge 92°). Through its 6 S, Ta shares edges with 2 Ge and 4 Ta.", "The strongest bonds, judged by their lengths, form chains, and the shortest contact between those is Ge–S at 3.33 Å.", "The formation energy is relative to diamond Ge, bcc Ta and orthorhombic S₈.", "No lower state came from starting with parallel or opposed spins. The relaxation ended with a net 0.31 μB in its cell of 20 atoms, which counts as only a trace, so the final run had no spin."]}, "run_times": {"relaxation_and_ground_state": ["The learned potential PET-MAD, first guess at the structure, which DFT may not use (20 atoms): 14 s on 4 vCPUs (AMD EPYC).", "r²SCAN+rVV10 single point (20 atoms, 20 k-points, spin-polarised): 25 s on 4 vCPUs (AMD EPYC).", "r²SCAN+rVV10 single point, 10 runs (light settings): from 7 s (20 atoms, 80 k-points) to 32 s (40 atoms, 40 k-points, spin-polarised) on 16 vCPUs (AMD EPYC), summing to 3.0 min.", "r²SCAN+rVV10 relaxation, 3 runs (20 atoms): from 23 s (84 k-points, spin-polarised, 2 steps) to 64 s (84 k-points, spin-polarised, 10 steps) on 16 vCPUs (AMD EPYC), summing to 2.1 min.", "r²SCAN+rVV10 single point with band energies (20 atoms, 96 k-points, bands at 102 k-points): 20 s on 16 vCPUs (AMD EPYC).", "r²SCAN+rVV10 single point with density of states (20 atoms, 40 k-points, 320-point k-mesh for the density of states): 22 s on 16 vCPUs (AMD EPYC).", "r²SCAN+rVV10+SOC single point with density of states (20 atoms, 40 k-points, 320-point k-mesh for the density of states): 46 s on 16 vCPUs (AMD EPYC).", "Together these used 1.8 vCPU-hours."]}}